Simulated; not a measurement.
{"formula": "CaSn3Br8", "space_group": "R-3m", "property": "effective masses", "method": {"name": "r²SCAN+rVV10 without spin–orbit coupling or phonons, as the bare bands' conductivity masses, averaged over each edge's carriers at 300 K", "program": "The DFT code and BoltzTraP2 26.3.1", "known_error": "In our tests against HSE06 with spin–orbit coupling, r²SCAN's mean masses were 8% off for the electrons of 12 semiconductors and 13% off for the holes of nine, which were mostly too light."}, "notes": ["A carrier's mass is the harmonic mean over directions.", "The distance to the next band is the least at one k-point, among the states within 0.1 eV of the edge.", "Spin–orbit coupling on its heavy atoms can change the masses markedly.", "Coordinates of k are in the reciprocal axes of the conventional cell.", "The remaining notes are on the crystal's structure and ground state.", "The gap of a halide in r²SCAN+rVV10 is typically 25 to 35% too narrow, by our tests."], "values": {"electron_mass_mₑ": 0.61, "electron_masses_by_direction_mₑ": {"in the ab plane": 0.41, "along c": 8.9}, "electron_density_of_states_mass_mₑ": 1.0, "effective_density_of_conduction_states_at_300_K_per_cm3": 2.5e+19, "conduction_bottom_at": "zone-boundary point k = (0, 0, 1.5)", "distance_to_the_next_conduction_band_eV": 0.55, "hole_mass_mₑ": 1.2, "hole_masses_by_direction_mₑ": {"in the ab plane": 1.1, "along c": 1.6}, "hole_density_of_states_mass_mₑ": 3.0, "effective_density_of_valence_states_at_300_K_per_cm3": 1.3e+20, "valence_top_at": "zone-boundary point k = (0, 0.5, 1)", "distance_to_the_next_valence_band_eV": 0.05}, "structure": {"cell": {"a": 8.625, "c": 18.731}, "sites": [["Ca", "3a", 0, 0, 0], ["Sn", "9e", 0.5, 0, 0], ["Br", "6c", 0, 0, 0.2451], ["Br", "18h", 0.1619, 0.8381, 0.0855]], "relaxed_in": "r²SCAN+rVV10", "starting_structure": "a calculated one from the Alexandria database"}, "ground_state": {"method": "r²SCAN+rVV10", "program": "dft", "energy_above_hull_meV_per_atom": 36, "magnetic_order": "none"}, "run_times": {"this_property": ["r²SCAN+rVV10 single point with band energies (12 atoms, 3×3×3 k-mesh, bands at 26 k-points): 14 s on 4 vCPUs (AMD EPYC).", "r²SCAN+rVV10 single point with band energies, 4 runs (12 atoms, 3×3×3 k-mesh): from 12 s (bands at 173 k-points) to 21 s (bands at 320 k-points) on 16 vCPUs (AMD EPYC), summing to 66 s.", "BoltzTraP2, band interpolation and Boltzmann transport (12 atoms, 4 bands, 408 irreducible k-points): 3 s on 4 vCPUs (AMD EPYC).", "Together these used 19 vCPU-minutes."]}}